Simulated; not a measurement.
{"formula": "C10H8ClN3O2Zn", "space_group": "P-1", "property": "band gap under pressure", "method": {"name": "r²SCAN+rVV10, from cells of slightly less and more volume with the shape and atoms relaxed, at 0 K", "program": "dft", "known_error": "In our tests of r²SCAN on nine mostly stiff crystals without moments, the gap's dE/d ln V was on average 1.0 eV from the measured one and its dE/dP 7 meV per GPa, though a soft crystal's error per GPa can be many times that."}, "notes": ["Its molecules, chains or layers are only weakly bound to one another, so the modulus, and any slope per GPa, is rough.", "The remaining notes are on the crystal's structure and ground state.", "In a crystal of molecules, the gap in r²SCAN+rVV10 was typically 35 to 45% narrower than by G₀W₀ in our tests."], "structure": {"cell": {"a": 7.616, "b": 7.869, "c": 9.241, "alpha": 93.67, "beta": 107.18, "gamma": 100.36}, "sites": [["Zn", "2i", 0.1665, 0.0962, 0.1826], ["C", "2i", 0.1108, 0.7228, 0.9464], ["C", "2i", 0.1431, 0.295, 0.4815], ["C", "2i", 0.1665, 0.3216, 0.6366], ["C", "2i", 0.227, 0.1959, 0.727], ["C", "2i", 0.24, 0.0331, 0.5043], ["C", "2i", 0.2647, 0.0494, 0.6603], ["C", "2i", 0.2755, 0.885, 0.4238], ["C", "2i", 0.2862, 0.6987, 0.0687], ["C", "2i", 0.3335, 0.7329, 0.4708], ["C", "2i", 0.3387, 0.6426, 0.3394], ["O", "2i", 0.0228, 0.6038, 0.8441], ["O", "2i", 0.0727, 0.8759, 0.9568], ["N", "2i", 0.1791, 0.1544, 0.4161], ["N", "2i", 0.2477, 0.8859, 0.2738], ["N", "2i", 0.2855, 0.7376, 0.224], ["H", "2i", 0.0927, 0.3862, 0.4044], ["H", "2i", 0.135, 0.4365, 0.6861], ["H", "2i", 0.2449, 0.2119, 0.8484], ["H", "2i", 0.3024, 0.5646, 0.0557], ["H", "2i", 0.3132, 0.9487, 0.727], ["H", "2i", 0.3694, 0.6955, 0.5844], ["H", "2i", 0.3738, 0.5187, 0.317], ["H", "2i", 0.4068, 0.7845, 0.0521], ["Cl", "2i", 0.413, 0.2654, 0.1413]], "relaxed_in": "r²SCAN+rVV10", "starting_structure": "a measured one from the Crystallography Open Database"}, "values": {"gap_slope_with_pressure_meV_per_GPa": -88.4, "gap_slope_with_log_volume_eV": 1.29, "least_direct_gap_slope_with_log_volume_eV": 1.31, "hydrostatic_bulk_modulus_GPa": 14.6}, "ground_state": {"method": "r²SCAN+rVV10", "program": "dft", "energy_above_hull_meV_per_atom": 219, "band_gap_eV": 3.04, "magnetic_order": "none"}, "notes_on_the_results": {"notes": ["With 2% less and more volume (steps of 0.02 in ln V), and the shape and atoms relaxed, the pressure changes by +0.32 and −0.27 GPa, which is a bulk modulus of 14.6 GPa. Each 1% of volume changes a by 0.42%, b by 0.32% and c by 0.24%, and the angles too.", "The r²SCAN+rVV10 gap changes by −26 meV when squeezed and by +26 meV when stretched, so dE/d ln V is 1.29 eV and dE/dP is −88.4 meV per GPa.", "The least direct gap changes by −26 meV when squeezed and by +27 meV when stretched, so its dE/d ln V is 1.31 eV and its dE/dP is −90.0 meV per GPa.", "The remaining notes are on the crystal's structure and ground state.", "Its volume ends 6% smaller than in the measured structure from which it began. The calculation leaves out thermal and zero-point expansion."]}, "run_times": {"this_property": ["r²SCAN+rVV10 relaxation in a fixed cell, 11 runs (50 atoms, 80 k-points): from 37 s (1 step) to 3.4 min (9 steps) on 16 vCPUs (Intel Xeon), summing to 19 min.", "r²SCAN+rVV10 single point with band energies, 3 runs (50 atoms, 18 k-points): from 18 s (bands at 54 k-points) to 45 s (bands at 42 k-points) on 16 vCPUs, summing to 81 s.", "Together these used 5.5 vCPU-hours."]}}